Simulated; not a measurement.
{"formula": "CdZnSi2As4", "space_group": "I-4", "property": "vacancy", "of": {"defect": "Cd vacancy", "charge": 0}, "method": {"name": "r²SCAN supercell, relaxed in a fixed cell", "program": "dft", "known_error": "In 25 pure metals the vacancy's energy was 0.3 eV from the measured one on average and up to 1.1 eV off, and five vacancies other than O's in compounds with a gap were 0.2 to 1.1 eV too low; no alloy or metallic compound was checked, and of magnetic compounds only two oxides, whose O vacancies were 0.3 and 0.9 eV too high."}, "notes": ["It is in a supercell of 64 atoms that repeats every 11.5 Å.", "In the compound the chemical potential of Cd is at most its element's, and wherever it is lower, the vacancy costs less by as much.", "This functional tends to spread holes that may really be localised, with a distortion and a deep level, and no starting structure was made to localise a single one.", "Only the neutral defect was calculated, though in a crystal with a gap a charged one may cost less.", "The remaining notes are on the crystal's structure and ground state.", "The gap in r²SCAN is typically 20 to 30% too narrow, by our tests."], "structure": {"cell": {"a": 5.754, "c": 10.965}, "sites": [["Cd", "2a", 0, 0, 0], ["Zn", "2c", 0, 0.5, 0.25], ["Si", "2b", 0, 0, 0.5], ["Si", "2d", 0, 0.5, 0.75], ["As", "8g", 0.2232, 0.2391, 0.63]], "relaxed_in": "r²SCAN", "starting_structure": "a calculated one from the Open Quantum Materials Database"}, "values": {"formation_energy_with_its_atom_put_in_its_element_eV": 2.47, "the_same_with_no_atom_moved_eV": 2.96, "element_as": "hcp Cd (space group P6_3/mmc)", "change_of_net_moment_muB": 0.0}, "ground_state": {"method": "r²SCAN", "program": "dft", "energy_above_hull_meV_per_atom": 12, "magnetic_order": "none"}, "notes_on_the_results": {"notes": ["Relaxing moves the nearest atoms: 4 As by 0.29 Å inwards.", "The crystal's gap in r²SCAN is 1.30 eV, and the vacancy leaves 2.0 holes in the valence band or near it. Electrons or holes crowd the band of so small a cell, and an estimate of that, 0.05 eV, has been taken off the energy.", "A learned potential (PET-OMat) gave DFT its first guess, and found no other low minimum by pushing the atoms around this vacancy. Two further starting structures for DFT had a new bond between two of the vacancy's anions. Those gave no clearly lower form."]}, "run_times": {"this_property": ["The learned potential PET-OMat, relaxations of a supercell with a vacancy (63 atoms, 1 defect position): 32 s on 16 vCPUs (Intel Xeon).", "r²SCAN relaxation in a fixed cell, 7 runs (9 k-points): from 26 s (64 atoms, 4 steps) to 1.9 min (63 atoms, spin-polarised, 4 steps) on 16 vCPUs (AMD EPYC), summing to 8.2 min.", "r²SCAN single point, 9 runs (63 atoms, spin-polarised): from 34 s to 72 s (both of those: 9 k-points) on 16 vCPUs (AMD EPYC), summing to 8.2 min.", "r²SCAN single point, 2 runs (8 atoms): 13 s (72 k-points) and 18 s (128 k-points) on 4 vCPUs (Intel Xeon).", "Together these used 4.6 vCPU-hours.", "Its runs, timed or not, include those on the perfect crystal, but not any shared ones behind its element's energy."]}}